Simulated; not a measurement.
{"formula": "Mg2Ga4Al", "space_group": "I4/mmm", "property": "optical response and colour of a metal", "method": {"name": "r²SCAN", "program": "dft", "known_error": "In our tests on 21 metals, its reflectance near 633 nm missed the measured one by 4 percentage points in the median, but by 19 to 28 in copper, TiN and AuAl₂, and in an earlier test by 38 in VN."}, "notes": ["The spectrum is that of independent particles, without local fields or spin–orbit coupling. The free electrons' damping isn't calculated, but taken as 0.1 eV. The transitions between bands are smeared by 0.1 eV, and their lifetimes, which would smooth peaks and dips, are left out.", "A reflectance is a flat surface's at normal incidence, and the colour is that of its mirror reflection in daylight. They and ε are means over polarisations. The film is free-standing and has that mean ε, and the sunlight is AM1.5G. The sphere is far smaller than the wavelength, and a value for a range is a mean over photon energy. The dip is the lowest clear local minimum from 390 to 750 nm, and its place is only rough.", "The lowest plasmon is taken as the first energy at which ε₁ rises through zero with an ε₂ under 2, or under 5 if that zero is sharp. The strongest peak of energy loss can lie far higher. Over 8 eV ε₁ often grazes zero, so the plasmon can be many eV wide, and another zero could have counted. Its energy hasn't been tested against measurement."], "structure": {"cell": {"a": 8.644, "c": 7.005}, "sites": [["Mg", "8h", 0.2033, 0.2033, 0], ["Ga", "16n", 0, 0.2993, 0.3161], ["Al", "4e", 0, 0, 0.2089]], "relaxed_in": "r²SCAN", "starting_structure": "a calculated one, made by putting other elements into a structure from the Materials Project or the Crystallography Open Database and relaxing it with the learned potential PET-OMat"}, "values": {"unscreened_plasma_energy_of_free_electrons_eV": 5.05, "least_unscreened_plasma_energy_over_polarisations_eV": 3.97, "polarisation_of_plasmon_and_onset": "across c", "lowest_plasmon_eV": 13.72, "interband_onset_eV": null, "reflectance_percent": {"450 nm": 71, "550 nm": 71, "633 nm": 68, "650 nm": 66}, "permittivity_at_633_nm": {"ε1": 0.15, "ε2": 51}, "dip_in_reflectance": {"wavelength_nm": 700, "reflectance_percent": 62}, "interband_ε2": {"0.5 eV": 52, "0.75 eV": 44, "1 eV": 58, "1.25 eV": 44, "1.5 eV": 33, "2 eV": 51, "3 eV": 22, "5 eV": 3.4}, "colour_CIELAB": {"L*": 87, "a*": -1, "b*": 0, "C*": 1}, "sunlight_absorbed_by_an_opaque_piece_percent": 32, "daylight_through_a_10_nm_film_percent": 9, "width_of_hyperbolic_range_eV": 0.0, "absorption_of_a_small_sphere_in_water_um2_per_um3": {"400 to 700 nm": 7.1, "700 to 1350 nm": 3.0}, "mean_interband_ε2_from_800_to_2500_nm": 46}, "ground_state": {"method": "r²SCAN", "program": "dft", "energy_above_hull_meV_per_atom": 19, "magnetic_order": "none"}, "notes_on_the_results": {"notes": ["The free electrons' plasma energy is 5.05 eV (5.5 across c and 4.0 along c). The plasmon is given for light polarised across c, where the crystal conducts best. That polarisation's ε₁ first rises through zero at 0.82 eV, but with an ε₂ of 64 that is too damped to count as a plasmon. The lowest zero that is sharp, or has little loss, is the plasmon at 13.72 eV.", "Up to 8 eV, the mean ε₂ of the transitions between bands has local peaks of 58 at 1.0 eV and 51 at 2.0 eV. For light polarised across c, the ε₂ of the transitions between bands is already over 1 at 0.3 eV, the lowest energy that is looked at, so no onset is given. A clear window, in which it stays under 1 just above the plasmon, is looked for only where the plasmon lies under 5 eV.", "At 633 nm, by axis, ε is −2.9 + 48i across c and 6.3 + 57i along c.", "The absorption of a small sphere of it in water has no strong, clear peak between 0.5 and 5 eV, but rises to 56 μm² per μm³ by 5 eV. The sphere's plasmon needs ε₁ near −3.5 and a small ε₂.", "From 0.93 eV to 1.71 eV, ε₁ is negative for one polarisation and positive for another, and that is the widest of several such stretches. But to count as hyperbolic it has to be larger in size than ε₂ in both, and no such range is 0.05 eV wide. Within that stretch it comes nearest at 1.32 eV, where ε is −19 + 44i across c and 20 + 31i along c."]}, "run_times": {"this_property": ["r²SCAN single point with independent-particle optics (14 atoms, 6×6×6 k-mesh, 154 bands, k·p interpolation between the k-points): 2.4 min on 4 vCPUs (AMD EPYC)."]}}